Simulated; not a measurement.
{"formula": "Ga2MoO6", "space_group": "P4_2/mnm", "property": "elastic stiffness", "method": {"name": "r²SCAN, from the stresses under strains of about 1% with the atoms relaxed, at 0 K", "program": "dft", "known_error": "In our tests of r²SCAN on semiconductors and insulators without moments, the bulk modulus was typically 6% from the measured one (167 crystals), and the shear modulus 4%, mostly too high (57)."}, "notes": ["The constants are the independent ones, in Voigt's notation, with x along a and y in the plane of a and b.", "The first three moduli are a polycrystal's, as Hill's means of Reuss's and Voigt's bounds, and they give the sound speeds and the Debye temperature. The hydrostatic bulk modulus is a single crystal's, in the limit of zero pressure. The minimum conductivity is Cahill's estimate of what vibrations alone would carry in the same solid fully disordered, at high temperature, and isn't the crystal's.", "An elastically stable crystal can still have unstable vibrations."], "structure": {"cell": {"a": 4.58, "c": 8.853}, "sites": [["Ga", "4e", 0, 0, 0.3364], ["Mo", "2a", 0, 0, 0], ["O", "4f", 0.2986, 0.2986, 0], ["O", "8j", 0.3041, 0.3041, 0.3393]], "relaxed_in": "r²SCAN", "starting_structure": "a calculated one from the Alexandria database"}, "values": {"bulk_modulus_GPa": 220, "shear_modulus_GPa": 104, "young_modulus_GPa": 269, "poisson_ratio": 0.3, "elastically_stable": true, "elastic_constants_GPa": {"C11": 281, "C12": 190, "C13": 152, "C33": 452, "C44": 102, "C66": 202}, "density_g_per_cm3": 5.93, "hydrostatic_bulk_modulus_GPa": 217, "bulk_modulus_bounds_GPa": [217, 223], "shear_modulus_bounds_GPa": [91.6, 116], "universal_anisotropy_index": 1.4, "bulk_over_shear_modulus": 2.12, "young_moduli_along_x_y_z_GPa": [146, 146, 354], "linear_compressibilities_along_x_y_z_per_TPa": [1.8, 1.8, 1.0], "longitudinal_sound_speed_km_per_s": 7.78, "transverse_sound_speed_km_per_s": 4.18, "mean_sound_speed_km_per_s": 4.67, "debye_temperature_K": 639, "minimum_lattice_thermal_conductivity_W_per_m_K": 1.9}, "ground_state": {"method": "r²SCAN", "program": "dft", "energy_above_hull_meV_per_atom": 72, "magnetic_order": "none"}, "notes_on_the_results": {"notes": ["The remaining notes are on the crystal's structure and ground state.", "At its size, the gap in r²SCAN is typically 20 to 40% too narrow, by our tests, and can be under half the real one."]}, "run_times": {"this_property": ["r²SCAN relaxation in a fixed cell for the elastic constants, 5 runs (18 atoms, 100 k-points): from 14 s (2 steps) to 40 s (5 steps) on 4 vCPUs, summing to 2.0 min."]}}